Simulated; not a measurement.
{"formula": "Sr3Ga4", "space_group": "Cmcm", "property": "optical response and colour of a metal", "method": {"name": "r²SCAN", "program": "dft", "known_error": "In our tests on 21 metals, its reflectance near 633 nm missed the measured one by 4 percentage points in the median, but by 19 to 28 in copper, TiN and AuAl₂, and in an earlier test by 38 in VN."}, "notes": ["The spectrum is that of independent particles, without local fields or spin–orbit coupling. The free electrons' damping isn't calculated, but taken as 0.1 eV. The transitions between bands are smeared by 0.1 eV, and their lifetimes, which would smooth peaks and dips, are left out.", "A reflectance is a flat surface's at normal incidence, and the colour is that of its mirror reflection in daylight. They and ε are means over polarisations. The film is free-standing and has that mean ε, and the sunlight is AM1.5G. The sphere is far smaller than the wavelength, and a value for a range is a mean over photon energy.", "The lowest plasmon is taken as the first energy at which ε₁ rises through zero with an ε₂ under 2, or under 5 if that zero is sharp. The strongest peak of energy loss can lie far higher. Over 8 eV ε₁ often grazes zero, so the plasmon can be many eV wide, and another zero could have counted. Its energy hasn't been tested against measurement."], "structure": {"cell": {"a": 4.407, "b": 11.757, "c": 14.835}, "sites": [["Sr", "4c", 0, 0.0141, 0.25], ["Sr", "8f", 0, 0.2812, 0.6003], ["Ga", "4a", 0, 0, 0], ["Ga", "4c", 0, 0.3085, 0.25], ["Ga", "8f", 0, 0.43, 0.0927]], "relaxed_in": "r²SCAN", "starting_structure": "a calculated one from the Alexandria database"}, "values": {"unscreened_plasma_energy_of_free_electrons_eV": 2.84, "least_unscreened_plasma_energy_over_polarisations_eV": 1.61, "polarisation_of_plasmon_and_onset": "along a", "lowest_plasmon_eV": 11.31, "interband_onset_eV": null, "reflectance_percent": {"450 nm": 52, "550 nm": 59, "633 nm": 60, "650 nm": 60}, "permittivity_at_633_nm": {"ε1": -5.2, "ε2": 18}, "interband_ε2": {"0.5 eV": 84, "0.75 eV": 36, "1 eV": 25, "1.25 eV": 25, "1.5 eV": 25, "2 eV": 18, "3 eV": 8.2, "5 eV": 4.2}, "plasmonic_quality_−ε1/ε2_at_633_nm": 0.28, "colour_CIELAB": {"L*": 81, "a*": -1, "b*": 6, "C*": 6}, "sunlight_absorbed_by_an_opaque_piece_percent": 40, "daylight_through_a_10_nm_film_percent": 29, "width_of_hyperbolic_range_eV": 0.0, "absorption_of_a_small_sphere_in_water_um2_per_um3": {"400 to 700 nm": 22, "700 to 1350 nm": 5.1}, "mean_interband_ε2_from_800_to_2500_nm": 34}, "ground_state": {"method": "r²SCAN", "program": "dft", "energy_above_hull_meV_per_atom": 122, "magnetic_order": "none"}, "notes_on_the_results": {"notes": ["The free electrons' plasma energy is 2.84 eV (3.8 along a, 1.6 along b and 2.6 along c). The plasmon is given for light polarised along a, where the crystal conducts best. With the transitions between bands, the lowest plasmon lies at 11.31 eV, where that polarisation's ε₁ rises through zero and ε₂, with the free electrons' part, is 0.29.", "For light polarised along a, the ε₂ of the transitions between bands is already over 1 at 0.3 eV, the lowest energy that is looked at, so no onset is given. A clear window, in which it stays under 1 just above the plasmon, is looked for only where the plasmon lies under 5 eV.", "At 633 nm, depending on the polarisation, it reflects 66% along a, 57% along b and 57% along c, a contrast of 9 points.", "The absorption of a small sphere of it in water has no strong, clear peak between 0.5 and 5 eV, but rises to 121 μm² per μm³ by 5 eV. The sphere's plasmon needs ε₁ near −3.5 and a small ε₂.", "From 0.3 eV, the lowest energy that is looked at, to 1.92 eV, ε₁ is negative for one polarisation and positive for another, and that is the widest of several such stretches. But to count as hyperbolic it has to be larger in size than ε₂ in both, and no such range is 0.05 eV wide. Within that stretch it comes nearest at 0.88 eV, where ε is −22 + 23i along a, 16 + 20i along b and −25 + 40i along c.", "The remaining notes are on the crystal's structure and ground state.", "Another structure of this formula, one from Alexandria in space group Immm, lies 109 meV per atom below the crystal."]}, "run_times": {"this_property": ["r²SCAN single point with independent-particle optics (14 atoms, 160 k-points, 40-point k-mesh for the optics, 219 bands, k·p interpolation between the k-points): 4.1 min on 4 vCPUs (Intel Xeon)."]}}